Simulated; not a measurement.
{"formula": "Pt2Al3", "space_group": "P-3m1", "property": "pair of antisites", "of": {"defect": "Al and Pt on each other's sites", "charge": 0}, "method": {"name": "r²SCAN supercell, relaxed in a fixed cell", "program": "dft", "known_error": "It wasn't checked against measurement; in seven tests a larger cell changed it by up to 0.34 eV, and may change it by more where the two atoms aren't neighbours or leave their sites."}, "notes": ["Two nearby atoms of unlike elements, from among Al and Pt, were exchanged in a supercell of 60 atoms that repeats every 9.9 Å, and all atoms were relaxed in the fixed cell.", "An element's sites are numbered in the order in which the structure lists them.", "The values leave out spin–orbit coupling."], "caution": "The crystal's structure or ground state is in some doubt; see the notes after the results.", "values": {"energy_to_exchange_two_nearby_atoms_eV": 2.7}, "structure": {"cell": {"a": 4.208, "c": 5.196}, "sites": [["Pt", "2d", "1/3", "2/3", 0.1661], ["Al", "1a", 0, 0, 0], ["Al", "2d", "1/3", "2/3", 0.647]], "relaxed_in": "r²SCAN", "starting_structure": "a calculated one from the Materials Project"}, "ground_state": {"method": "r²SCAN", "program": "dft", "energy_above_hull_meV_per_atom": 0, "magnetic_order": "none"}, "notes_on_the_results": {"notes": ["The cheapest pair is Al2–Pt (2.50 Å), whose exchange takes 2.70 eV.", "The mean distance to the atoms that were nearest to each site goes from 2.61 to 2.83 Å with Pt on Al2's site and from 2.60 to 2.64 Å with Al on Pt's site.", "A learned potential (PET-OMat) gave DFT its first guesses, and found no other low minimum by pushing the atoms around this pair, leaving aside any in which it goes back. Also relaxed: Al2–Pt (2.62 Å), 0.64 eV higher; Al1–Pt (2.58 Å), 1.01 eV higher. A further pair was relaxed only with that potential, which puts Al2–Pt (2.70 Å) higher, though it can misrank them.", "The remaining notes are on the crystal's structure and ground state.", "Learned potentials relaxed some other structures of this formula and put them higher, and DFT didn't calculate them, so one may still be lower."]}, "run_times": {"this_property": ["The learned potential PET-OMat, relaxations of a supercell with an antisite pair (60 atoms, 4 defect positions): 41 s on 16 vCPUs (AMD EPYC).", "r²SCAN relaxation in a fixed cell, 4 runs (60 atoms, 3×3×3 k-mesh): from 69 s (4 steps) to 3.5 min (5 steps) on 16 vCPUs (AMD EPYC), summing to 10 min.", "r²SCAN single point, 7 runs (60 atoms): from 65 s to 4.9 min (both of those: 3×3×3 k-mesh, spin-polarised) on 16 vCPUs, summing to 19 min.", "r²SCAN single point, 2 runs (5 atoms): 2 s (324 k-points) and 18 s (1,920 k-points) on 4 vCPUs (AMD EPYC).", "Together these used 8.0 vCPU-hours.", "Its runs, timed or not, include those on the perfect crystal."]}}